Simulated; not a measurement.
{"formula": "Ba2SrSnO", "space_group": "Imma", "property": "relaxed structure and formation energy", "method": {"name": "r²SCAN+rVV10", "program": "dft", "known_error": "On compounds with a large volume per atom in our tests, it missed measured formation enthalpies by 0.06 eV per atom and volumes by 1.7% on average. Its competing phases and elements may have used one too. Put on one zero, their energies agreed within 0.13 meV per atom in nine of ten, but about one magnetic run in fifty ended in another state."}, "notes": ["A learned potential took the relaxation's first steps, and DFT finished it. No distortion of lower symmetry was looked for, except any that an order of spins or orbitals brings, so the crystal may be unstable against one.", "The values with spin–orbit coupling rest on a further run, with no atom moved. All the others leave it out.", "The hull is built from a list of measured and predicted phases of these elements, in the same method. Most of those were relaxed by a learned potential and then loosely by DFT, which in a few left the potential's cell as it was.", "Our list of phases has no other structure of this formula, so none was compared."], "caution": "Some of these results are doubtful; see the notes after them.", "structure": {"cell": {"a": 7.627, "b": 10.451, "c": 7.654}, "sites": [["Ba", "8g", 0.25, 0.0105, 0.25], ["Sr", "4e", 0, 0.25, 0.9766], ["Sn", "4e", 0, 0.25, 0.5057], ["O", "4a", 0, 0, 0]], "relaxed_in": "r²SCAN+rVV10", "before_relaxation": {"source": "a calculated one, made by putting other elements into a structure from the Materials Project or the Crystallography Open Database and relaxing it with the learned potential PET-OMat", "space_group": "Imma", "cell": {"a": 7.784, "b": 10.502, "c": 7.811}, "sites": [["Ba", "8g", 0.25, 0.0178, 0.25], ["Sr", "4e", 0, 0.25, 0.9614], ["Sn", "4e", 0, 0.25, 0.5099], ["O", "4a", 0, 0, 0]]}}, "values": {"formation_energy_eV_per_atom": -1.673, "energy_above_hull_meV_per_atom": 24, "cohesive_energy_eV_per_atom": 4.22, "band_gap_eV": 0.0, "states_at_fermi_level_per_eV_per_atom": 0.016, "unenhanced_sommerfeld_coefficient_mJ_per_K2_per_mol_of_atoms": 0.04, "density_g_per_cm3": 5.41, "volume_Å3_per_atom": 30.51, "magnetic_order": "none", "formation_energy_with_spin_orbit_eV_per_atom": -1.675, "band_gap_with_spin_orbit_eV": 0.0, "states_at_fermi_level_with_spin_orbit_per_eV_per_atom": 0.02, "dimensions_of_bonding": 3, "is_polar": false, "nearest_neighbours_Å": {"Sr–O": 2.62, "Ba–O": 2.7, "Sr–Sn": 3.6}, "neighbours": {"Ba": "2 O at 2.70 Å (175° apart), 4 Sn (2 at 3.71 and 2 at 3.81 Å), 4 Sr (2 at 3.75 and 2 at 3.78 Å) and 4 Ba (2 at 3.81 and 2 at 3.83 Å)", "Sr": "2 O at 2.62 Å (172° apart), 4 Sn (1 at 3.60, 2 at 3.82 and 1 at 4.05 Å) and 8 Ba (4 at 3.75 and 4 at 3.78 Å)", "Sn": "4 Sr (1 at 3.60, 2 at 3.82 and 1 at 4.05 Å) and 8 Ba (4 at 3.71 and 4 at 3.81 Å)", "O": "2 Sr at 2.62 Å and 4 Ba at 2.70 Å [OSr₂Ba₄ octahedron]"}, "lowest_mixture_of_other_formulas": [{"formula": "Ba3SnO", "space_group": "Pm-3m", "share_of_atoms": 0.667, "formation_energy_eV_per_atom": -1.674, "structure_is_from": "the Materials Project"}, {"formula": "Sr3SnO", "space_group": "Pm-3m", "share_of_atoms": 0.333, "formation_energy_eV_per_atom": -1.744, "structure_is_from": "the Materials Project"}], "energy_above_that_mixture_meV_per_atom": 24}, "notes_on_the_results": {"notes": ["The states at the Fermi level are averaged over about 0.1 eV. The mesh of k-points doesn't resolve so few, so they and the Sommerfeld coefficient are only rough.", "The formation energy is relative to bcc Ba, fcc Sr (ferromagnetic in r²SCAN+rVV10, unlike the real metal; the moments lower it by about 8 meV per atom), grey Sn and O₂ molecules.", "No moments survive from a start with parallel spins.", "It has no gap, as the valence and conduction bands overlap, by at least 0.05 eV.", "With spin–orbit coupling it has no gap, as the valence and conduction bands overlap by at least 0.11 eV. Without it there is none, as they overlap by at least 0.05 eV. The two overlaps come from different k-points, so a change in them needn't all be the coupling's.", "Its bands, in r²SCAN+rVV10, touch or overlap only slightly, and that functional can close a real gap."]}, "run_times": {"relaxation_and_ground_state": ["The learned potential PET-MAD, first guess at the structure, which DFT may not use (10 atoms): 9 s on 4 vCPUs (Intel Xeon).", "r²SCAN+rVV10 single point, 2 runs (10 atoms): 14 s (5×5×5 k-mesh, light settings) and 17 s (3×3×3 k-mesh, spin-polarised) on 4 vCPUs (AMD EPYC).", "r²SCAN+rVV10 single point, 2 runs (10 atoms): 9 s (5×5×5 k-mesh, spin-polarised, light settings) and 10 s (300 k-points) on 16 vCPUs (AMD EPYC).", "r²SCAN+rVV10 relaxation, 2 runs (10 atoms): 7 s (5×5×5 k-mesh, 3 steps) and 9 s (4×4×4 k-mesh, 5 steps) on 16 vCPUs (AMD EPYC).", "r²SCAN+rVV10 single point with band energies, 3 runs (10 atoms, 144 k-points): from 10 s (bands at 28 k-points) to 36 s (bands at 434 k-points) on 16 vCPUs (AMD EPYC), summing to 61 s.", "r²SCAN+rVV10 single point with density of states (10 atoms, 4×4×4 k-mesh, 8×8×8 k-mesh for the density of states): 11 s on 16 vCPUs (AMD EPYC).", "r²SCAN+rVV10+SOC single point with density of states (10 atoms, 4×4×4 k-mesh, 8×8×8 k-mesh for the density of states): 91 s on 16 vCPUs (AMD EPYC).", "r²SCAN+rVV10+SOC single point with band energies (10 atoms, 4×4×4 k-mesh, bands at 12 k-points): 13 s on 16 vCPUs (AMD EPYC).", "Together these used 59 vCPU-minutes."]}}